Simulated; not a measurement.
{"formula": "SrFe3Si2", "space_group": "P6_3/mmc", "property": "electric field gradients and quadrupole couplings", "method": {"name": "r²SCAN", "program": "dft", "known_error": "In our tests on 74 crystals, none a known magnet or with a U, 83 quadrupole couplings lay typically 10% from the measured ones, but small ones can be far off, and in four salts with nearly degenerate d orbitals Fe's Mössbauer splittings were mostly 1.6 to 3 times too large."}, "notes": ["The gradients are for atoms at rest. Vzz is the tensor's principal value of largest size. A coupling is the size of eQVzz/h, for the isotope's tabulated quadrupole moment Q (Stone, IAEA, INDC(NDS)-0833, 2021). A site's number counts its element's sites in the structure's order.", "The gradients are those of the magnetic state, whose order, uneven filling of the orbitals or slight distortion can give a site a gradient or an asymmetry that the structure's symmetry forbids. Where it makes a site's atoms differ, the largest is given. An NQR line leaves out the hyperfine field of that order, which would split it.", "The remaining notes are on the crystal's structure and ground state.", "r²SCAN puts the magnetic metals Cr, Fe and Co too low in energy beside many of their compounds, so one that has been made can seem unstable, most of all where that element is among its competing phases.", "r²SCAN can give a metal moments that are too large, or that the real one lacks, and can choose the wrong order."], "caution": "Some of these results are doubtful; see the notes after them.", "values": {"sites": {"Sr": {"Vzz_1e21_V_per_m2": -4.33, "asymmetry": 0.0, "Vzz_axis": "along c", "isotope": "87Sr", "quadrupole_coupling_size_MHz": 31.9, "highest_NQR_line_MHz": 5.32}, "Fe1": {"Vzz_1e21_V_per_m2": 5.27, "asymmetry": 0.0}, "Fe2": {"Vzz_1e21_V_per_m2": 0.82, "asymmetry": 0.0}, "Si": {"Vzz_1e21_V_per_m2": 0.49, "asymmetry": 0.0}}}, "structure": {"cell": {"a": 3.996, "c": 14.609}, "sites": [["Sr", "2b", 0, 0, 0.25], ["Fe", "2a", 0, 0, 0], ["Fe", "4f", "1/3", "2/3", 0.0653], ["Si", "4f", "1/3", "2/3", 0.5943]], "relaxed_in": "r²SCAN", "starting_structure": "a calculated one from the Alexandria database"}, "ground_state": {"method": "r²SCAN", "program": "dft", "energy_above_hull_meV_per_atom": 22, "magnetic_order": "ferromagnetic", "kind_of_order_is_decided_in_this_method": false}, "notes_on_the_results": {"notes": ["At Fe1, Fe2 and Si, a coarser mesh of k-points may change the gradient by up to a quarter, or by 0.04 × 10²¹ V/m² where it is small.", "The remaining notes are on the crystal's structure and ground state.", "The magnetic order is undecided, since the lowest states are too close to rank with confidence."]}, "run_times": {"this_property": ["r²SCAN single point with electric field gradients, 2 runs (12 atoms, spin-polarised): 27 s (588 k-points) and 34 s (1,280 k-points) on 16 vCPUs (AMD EPYC)."]}}